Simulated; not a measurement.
{"material": "amorphous Ge₄₉Si₈Te₂₉Se₁₄", "nominal_atomic_percent": {"Ge": 49.0, "Se": 14.0, "Si": 8.0, "Te": 29.0}, "how_its_cells_were_made": "A learned potential (a NEP) cooled 6 melts of about 100 atoms (starting temperature 1200 K) at 0.7 K/ps, under 0.3 GPa, and another, PET-MAD, annealed them. VASP, in r²SCAN+rVV10 without spin, then relaxed each glass's atoms and volume at 0 K. The melts were cooled under a load, which was chosen to bring six trial glasses near their measured densities. So fast a quench leaves more disorder than a real glass has, and the composition may really crystallise or unmix.", "cells": 6, "density": {"method": "The volume that VASP's r²SCAN+rVV10 gave after the learned potential's quench.", "known_error": "It was about 4% under the measured density in 32 chalcogenide glasses and films.", "g_per_cm3": 5.05}, "thermal_conductivity": {"method": "Calculated by the harmonic theory of Allen and Feldman, in r²SCAN+rVV10 without spin, by our plane-wave PAW DFT code. That relaxed each cell's atoms again at its volume, to 0.003 eV/Å, and found its force constants by perturbation theory, at 300 eV and Γ. They were interpolated to 4×4×4 wavevectors. The long-ranged forces of the Born charges are left out in every cell, where the filled and empty levels at that k-point, which may be a defect's, lie within 0.5 eV, and the levels there are smeared by 0.05 eV. A mode's diffusivity sums its couplings to the others by the heat flux, and we gave that sum's delta function a Gaussian's standard deviation of 0.4 to 0.42 meV, which is four spacings of the lower half of the modes. The modes have Bose–Einstein statistics, and the structure is frozen at every temperature. Anharmonicity, the long free paths of sound waves, any electrons' heat and a film's interfaces are left out.", "known_error": "It usually reads low, and it failed its check on changes. For about 35 chalcogenide glasses and films at room temperature, it gave a median of about 0.75 of the measured value, and 0.6 to 1.15 for eight in ten. Most bulk selenides read about 0.7, as did Ge₂Sb₂Te₅, the best-measured film, while one laboratory's films and two Te-rich glasses mostly read high. It followed the changes among bulk Ge–Ga–Se glasses, but among like tellurides it did worse than assuming none. Other temperatures are unchecked, and many such glasses soften or crystallise below 600 K.", "numerical_tests": "In tests on about ten chalcogenide cells, another k-point moved the value at 300 K by up to 4%, and the recommended 500 eV by about 1% at most. Leaving out the Born charges' forces lowered it by 2 to 6%. VASP's force constants, with our own sum, gave 7% more in one cell. Twice the atoms moved GeSe₂'s by −1 ± 3%.", "at_300_k_w_per_m_k": 0.183, "its_standard_error_over_the_cells": 0.005, "by_cell_at_300_k_w_per_m_k": {"1": 0.174, "2": 0.167, "3": 0.192, "4": 0.203, "5": 0.182, "6": 0.18}, "thermal_diffusivity_at_300_k_mm2_per_s": 0.132, "by_temperature_w_per_m_k": {"100 K": 0.165, "150 K": 0.175, "200 K": 0.18, "250 K": 0.182, "300 K": 0.183, "400 K": 0.184, "500 K": 0.185, "600 K": 0.185}}, "minimum_thermal_conductivity": {"method": "Cahill and Pohl's formula, for comparison, with the speeds of sound from Voigt's averages of VASP's r²SCAN+rVV10 elastic constants. For those a learned potential proposed how the ions follow a strain.", "known_error": "It reads high. For about 35 chalcogenides, the value at 300 K was a median 1.3 times the measured one, and 1.1 to 2.1 for eight in ten. Such cells' Young's moduli average about 14% under the measured ones, so the speeds are probably a little low.", "longitudinal_and_transverse_speeds_km_per_s": [2.99, 1.7], "at_300_k_w_per_m_k": 0.37, "at_high_temperature_w_per_m_k": 0.38}, "thermodynamics": {"method": "Our harmonic sums over the same r²SCAN+rVV10 modes of our DFT code, at constant volume.", "known_error": "They weren't checked against measurements. They leave out anharmonicity, expansion, the glass transition and the configurational entropy.", "heat_capacity_j_per_g_k": {"100 K": 0.201, "150 K": 0.239, "200 K": 0.258, "250 K": 0.268, "300 K": 0.274, "400 K": 0.281, "500 K": 0.284, "600 K": 0.286}, "vibrational_entropy_at_300_k_j_per_k_and_mole_of_atoms": 40.1, "zero_point_energy_mev_per_atom": 27.5}, "vibrations": {"method": "Our sums over the same harmonic r²SCAN+rVV10 modes and Allen–Feldman diffusivities of our DFT code, with the cells pooled. A participation ratio is 1 where all atoms share a mode's energy equally.", "known_error": "They weren't checked against measurements. In four cells of various glasses, VASP's wavenumbers agreed within about 5 cm⁻¹ (root mean square). So small a cell describes the lowest band poorly, and overstates a localised mode's participation ratio.", "columns": ["per cent of the modes", "their mean diffusivity in mm²/s", "per cent of the conductivity at 300 K", "their mean participation ratio at Γ"], "by_wavenumber_per_cm": {"0 to 50": [12.8, 0.352, 36.1, 0.36], "50 to 100": [29.6, 0.188, 44.1, 0.45], "100 to 150": [14.7, 0.089, 10.2, 0.3], "150 to 200": [15.1, 0.053, 6.0, 0.22], "200 to 250": [13.7, 0.029, 2.9, 0.15], "250 to 300": [6.8, 0.012, 0.6, 0.08], "300 to 350": [1.9, 0.002, 0.0, 0.02], "350 to 400": [3.3, 0.003, 0.1, 0.03], "400 to 450": [1.7, 0.001, 0.0, 0.02], "450 to 500": [0.4, 0.0, 0.0, 0.02], "500 to 550": [0.1, 0.0, 0.0, 0.02]}}, "run_times": ["r²SCAN+rVV10 relaxation, perturbation theory and Allen–Feldman sums in our DFT code, 6 runs (100 atoms): 778 to 1,007 s each on 16 vCPUs (AMD EPYC)."]}